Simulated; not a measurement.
{"formula": "V3S4", "space_group": "P6_3/m", "property": "optical response and colour of a metal", "method": {"name": "r²SCAN", "program": "dft", "known_error": "In our tests on 21 metals, its reflectance near 633 nm missed the measured one by 4 percentage points in the median, but by 19 to 28 in copper, TiN and AuAl₂, and in an earlier test by 38 in VN."}, "notes": ["The spectrum is that of independent particles, without local fields or spin–orbit coupling. The free electrons' damping isn't calculated, but taken as 0.1 eV. The transitions between bands are smeared by 0.1 eV, and their lifetimes, which would smooth peaks and dips, are left out.", "A reflectance is a flat surface's at normal incidence, and the colour is that of its mirror reflection in daylight. They and ε are means over polarisations. The film is free-standing and has that mean ε, and the sunlight is AM1.5G. The sphere is far smaller than the wavelength, and a value for a range is a mean over photon energy. The dip is the lowest clear local minimum from 390 to 750 nm, and its place is only rough.", "These are the figures of the magnetic order that is given, and can change much with that order. The plasma energy and colour can be far off if the moments are false. Its magnetic order, with its orbitals, has less symmetry than the structure, and so adds to any difference between polarisations. Domains, or warmth, would average that part out.", "The remaining notes are on the crystal's structure and ground state.", "A real form can lie above another if it is made at high pressure or temperature. DFT can also misrank two forms, as r²SCAN puts rutile above anatase, and hcp Co above bcc.", "r²SCAN can give a metal moments that are too large, or that the real one lacks, and can choose the wrong order.", "r²SCAN's large moments on V made several metals' volumes over 5% too large in our tests."], "caution": "Some of these results are doubtful; see the notes after them.", "values": {"unscreened_plasma_energy_of_free_electrons_eV": null, "polarisation_of_plasmon_and_onset": "none, as they are those of the mean ε", "lowest_plasmon_eV": null, "interband_onset_eV": null, "reflectance_percent": {"450 nm": 31, "550 nm": 31, "633 nm": 32, "650 nm": 33}, "permittivity_at_633_nm": {"ε1": 5.9, "ε2": 7.5}, "dip_in_reflectance": {"wavelength_nm": 600, "reflectance_percent": 29}, "interband_ε2": {"0.5 eV": 6.4, "0.75 eV": 9.1, "1 eV": 9.8, "1.25 eV": 11, "1.5 eV": 10, "2 eV": 7.0, "3 eV": 7.5, "5 eV": 7.2}, "colour_CIELAB": {"L*": 62, "a*": -1, "b*": 0, "C*": 1}, "sunlight_absorbed_by_an_opaque_piece_percent": 64, "daylight_through_a_10_nm_film_percent": 48, "width_of_hyperbolic_range_eV": null, "absorption_of_a_small_sphere_in_water_um2_per_um3": {"400 to 700 nm": 12, "700 to 1350 nm": 5.0}, "mean_interband_ε2_from_800_to_2500_nm": 9.6}, "structure": {"cell": {"a": 9.297, "c": 3.442}, "sites": [["V", "6h", 0.4857, 0.1306, 0.25], ["S", "2c", "1/3", "2/3", 0.25], ["S", "6h", 0.3551, 0.3091, 0.25]], "relaxed_in": "r²SCAN", "starting_structure": "a measured one from the Crystallography Open Database"}, "ground_state": {"method": "r²SCAN", "program": "dft", "energy_above_hull_meV_per_atom": 47, "magnetic_order": "antiferromagnetic"}, "notes_on_the_results": {"notes": ["In this method it is a semimetal, whose few free carriers depend on how the Fermi level is smeared. Their plasma energy comes out under 0.1 eV, which is too rough to count as a value, and the plasmon gets none either.", "Up to 8 eV, the mean ε₂ of the transitions between bands has local peaks of 11 at 1.2 eV and 8.5 at 4.0 eV. It is already over 1 at 0.3 eV, the lowest energy that is looked at, so no onset is given.", "At 633 nm, by axis, ε is 4.6 + 6.8i across c and 8.4 + 8.9i along c. Depending on the polarisation, the reflectance runs from 25 to 35%, a contrast of 11 points by the unrounded values.", "Between 0.5 and 5 eV, a small sphere of it in water absorbs with its most prominent peak at 1.92 eV, where its cross-section for each volume is 11 μm² per μm³ and ε is 3.1 + 10i for the polarisation that absorbs most. By 5 eV that cross-section has risen further, to 45. The sphere's plasmon needs ε₁ near −3.5 and a small ε₂.", "From 6.79 eV to 7.43 eV, ε₁ is negative for one polarisation and positive for another, and that is the widest of several such stretches. But to count as hyperbolic it has to be larger in size than ε₂ in both, and no such range is 0.05 eV wide. Within that stretch it comes nearest at 7.11 eV, where ε is −0.50 + 5.2i across c and 0.45 + 4.5i along c.", "The order of its spins splits polarisations that the structure makes alike, so its contrast between polarisations and any hyperbolic range may owe something to that order, and aren't given as values.", "The remaining notes are on the crystal's structure and ground state.", "Its volume ends 8% larger than in the measured structure from which it began, which is beyond the usual error.", "The crystal lies 47 meV per atom above another structure of this formula, a measured one (COD 1537894) in space group C2/m.", "A non-collinear magnetic order, of which none was calculated, is likely to be lower.", "In its magnetic order, a distortion strains the crystal by up to 0.8% and shifts atoms by up to 0.04 Å, which is averaged out in the structure that is given.", "The ground state's bands, in r²SCAN, touch or overlap only slightly, and that functional can close a real gap."]}, "run_times": {"this_property": ["r²SCAN single point with independent-particle optics (28 atoms, 324 k-points, 210 empty bands, spin-polarised): 53 min on 32 vCPUs (Intel Xeon)."]}}